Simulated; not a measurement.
{"formula": "MgHfPt4Si2", "space_group": "Amm2", "property": "relaxed structure and formation energy", "method": {"name": "r²SCAN", "program": "our DFT code", "known_error": "On alloys and other crystals with few anions or none in our tests, it missed measured formation enthalpies by 0.05 eV per atom and volumes by 1.5% on average. Its competing phases and elements may have used any of our builds. Put on one zero, their energies agreed within 0.13 meV per atom in nine of ten, but about one magnetic run in fifty ended in another state."}, "notes": ["A learned potential took the relaxation's first steps, and DFT finished it. No distortion of lower symmetry was looked for, except any that an order of spins or orbitals brings, so the crystal may be unstable against one.", "The values with spin–orbit coupling rest on a further run, with no atom moved. All the others leave it out. In our tests on six compounds, our DFT code and VASP differed by 0.01 eV per atom on average in the coupling's effect on the formation energy.", "The hull is built from a list of measured and predicted phases of these elements, in the same method. Most of those were relaxed by a learned potential and then loosely by DFT, which in a few left the potential's cell as it was.", "In our tests the cohesive energies of 22 transition metals missed by 0.4 eV per atom on average, and a compound carries its elements' errors in proportion.", "The states at the Fermi level are averaged over about 0.1 eV.", "A label such as Pt1 counts that element's sites, in the structure's order.", "Our list of phases has no other structure of this formula, so none was compared."], "structure": {"cell": {"a": 6.956, "b": 3.646, "c": 9.935}, "sites": [["Mg", "2a", 0, 0, 0], ["Hf", "2b", 0.5, 0, 0.0872], ["Pt", "4c", 0.2055, 0, 0.6769], ["Pt", "4c", 0.2969, 0, 0.4011], ["Si", "2a", 0, 0, 0.2749], ["Si", "2b", 0.5, 0, 0.8075]], "relaxed_in": "r²SCAN", "before_relaxation": {"source": "a calculated one from the Open Quantum Materials Database", "space_group": "Amm2", "cell": {"a": 7.006, "b": 3.671, "c": 9.986}, "sites": [["Mg", "2a", 0, 0, 0], ["Hf", "2b", 0.5, 0, 0.0903], ["Pt", "4c", 0.2057, 0, 0.6792], ["Pt", "4c", 0.2964, 0, 0.4044], ["Si", "2a", 0, 0, 0.2761], ["Si", "2b", 0.5, 0, 0.8108]]}}, "values": {"formation_energy_eV_per_atom": -0.952, "energy_above_hull_meV_per_atom": 28, "cohesive_energy_eV_per_atom": 5.97, "band_gap_eV": 0.0, "states_at_fermi_level_per_eV_per_atom": 0.22, "unenhanced_sommerfeld_coefficient_mJ_per_K2_per_mol_of_atoms": 0.51, "density_g_per_cm3": 13.7, "volume_Å3_per_atom": 15.75, "magnetic_order": "none", "formation_energy_with_spin_orbit_eV_per_atom": -0.93, "band_gap_with_spin_orbit_eV": 0.0, "states_at_fermi_level_with_spin_orbit_per_eV_per_atom": 0.23, "dimensions_of_bonding": 3, "is_polar": true, "nearest_neighbours_Å": {"Pt–Si": 2.42, "Mg–Si": 2.73, "Hf–Si": 2.78}, "neighbours": {"Mg": "3 Si (1 at 2.73 and 2 at 2.89 Å) and 8 Pt (4 at 2.91 and 4 at 2.92 Å)", "Hf": "3 Si (1 at 2.78 and 2 at 2.85 Å), 8 Pt (4 at 2.88 and 4 at 2.96 Å), 2 Mg at 3.58 Å and 2 Hf at 3.65 Å [2 more Pt at 3.42 Å]", "Pt1": "3 Si (1 at 2.42 and 2 at 2.51 Å), 4 Pt (1 at 2.81, 1 at 2.86 and 2 at 2.95 Å), 2 Hf at 2.88 Å and 2 Mg at 2.91 Å", "Pt2": "3 Si (1 at 2.42 and 2 at 2.49 Å), 4 Pt (1 at 2.81, 1 at 2.83 and 2 at 2.95 Å), 2 Mg at 2.92 Å and 2 Hf at 2.96 Å", "Si1": "6 Pt (2 at 2.42 and 4 at 2.51 Å) and 3 Mg (1 at 2.73 and 2 at 2.89 Å)", "Si2": "6 Pt (2 at 2.42 and 4 at 2.49 Å) and 3 Hf (1 at 2.78 and 2 at 2.85 Å)"}, "shortest_distances_of_other_pairs_Å": {"Mg–Mg": 3.65, "Si–Si": 3.65}, "lowest_mixture_of_other_formulas": [{"formula": "HfPt5Si", "space_group": "P4/mmm", "share_of_atoms": 0.383, "formation_energy_eV_per_atom": -1.035, "structure_is_by_analogy": true}, {"formula": "Mg4Pt4Si3", "space_group": "C2/c", "share_of_atoms": 0.229, "formation_energy_eV_per_atom": -0.844, "structure_is_by_analogy": true}, {"formula": "HfPtSi", "space_group": "Pnma", "share_of_atoms": 0.211, "formation_energy_eV_per_atom": -1.163, "structure_is_from": "the Materials Project"}, {"formula": "Mg4Pt7Si6", "space_group": "Im-3m", "share_of_atoms": 0.177, "formation_energy_eV_per_atom": -0.824, "structure_is_by_analogy": true}], "energy_above_that_mixture_meV_per_atom": 28}, "notes_on_the_results": {"notes": ["The formation energy is relative to hcp Mg, hcp Hf, fcc Pt and diamond Si.", "No lower state came from starting with parallel spins."]}, "run_times": {"relaxation_and_ground_state": ["The learned potential PET-MAD, first guess at the structure, which DFT may not use (8 atoms): 11 s on 4 vCPUs (Intel Xeon).", "Our DFT code, r²SCAN single point, 5 runs (8 atoms): from 11 s (80 k-points, spin-polarised) to 41 s (240 k-points, spin-polarised, light settings) on 4 vCPUs, summing to 1.9 min.", "Our DFT code, r²SCAN relaxation (8 atoms, 288 k-points, 7 steps): 15 s on 16 vCPUs (AMD EPYC).", "Our DFT code, r²SCAN single point with band energies (8 atoms, 384 k-points, bands at 295 k-points): 14 s on 16 vCPUs (AMD EPYC).", "Our DFT code, r²SCAN single point with density of states (8 atoms, 144 k-points, 1,152-point k-mesh for the density of states): 24 s on 4 vCPUs (AMD EPYC).", "Our DFT code, r²SCAN+SOC single point with density of states (8 atoms, 144 k-points, 1,152-point k-mesh for the density of states): 35 s on 16 vCPUs (Intel Xeon).", "Together these used 27 vCPU-minutes."]}}